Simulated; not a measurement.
{"property": "core-level binding energies and their shifts (XPS)", "surface": "bare MgO(100)", "species": "MeOH (methanol), adsorbed whole. Its O is bonded to 1 Mg of the surface. It donates 1 hydrogen bond.", "structure_from": "r²SCAN+rVV10 in our DFT code relaxed it, after a search with a learned potential. It's the lowest structure found in which the adsorbate stays whole, and its reactions, which may lead lower, weren't searched for. In that functional it lies at -0.73 eV from the clean slab and the free adsorbate.", "series": ["Core levels after adsorption of water and the alcohols, ROH, on bare MgO(100), changing the group R", "Core levels after adsorption of MeOH on bare oxides, changing the oxide"], "slab": "The slab was cut from the bulk crystal, with 3 planes, of which the lowest is held. Its back is bare and relaxed. Here its cell has 48 Mg, 49 O, C and 4 H in all, on 1.41 nm², which makes 0.71 of the added species per nm².", "definition": "A binding energy is the energy that takes one electron out of that atom's core shell, with the other electrons relaxed and the nuclei held, as in the main line of an X-ray photoelectron spectrum (XPS). It counts from the clean face's vacuum level, with the substrate's own lines held where they are on the clean face, as spectra are aligned in practice. A measured spectrum counts from the sample's Fermi level, and so lies several eV lower, so it's the distances between the lines here, the substrate's included, that compare with one. A shift is this line less the other, so that a positive one is a higher binding energy. Its initial-state part is the change in the depth of the shell's Kohn–Sham level without a hole, and its final-state part is the rest, which is negative where the hole is better screened. Satellites, multiplets and vibrations are left out.", "method": "Plane-wave PAW DFT in VASP 6.6.1, in r²SCAN, HSE06 and PBEsol, all on that one structure, with a cutoff of 450 eV, real-space projectors, Gaussian smearing of 0.05 eV, the Γ point, and the Coulomb kernel cut off across the vacuum. The PAW files are Mg_GW, O, C and H. Each energy is the difference of two self-consistent total energies, with and without the hole (ΔSCF). The hole is spherical and has no spin, and the rest of the core is frozen. The runs have no spin. The electron leaves the slab. Our own classical correction turns the thin slab, with a hole in every cell, into a thick solid with one hole. It treats the hole as a charge in a layered dielectric (after Komsa and Pasquarello, Phys. Rev. Lett. 110, 095505, 2013), whose permittivity is the slab's own answer to a field in r²SCAN. With a hole the bands' fillings are held, with few or no empty bands, so VASP's warnings of too few bands and of their order are expected. The energy is minimised until a step gains under 3 meV, or for at most 16 steps (twice, if those still gain over 30), in PBEsol from the ground state's orbitals, and then in each other functional from the last one's. That aims at the state which grows out of the ground state, though where the hole pulls an empty level down, electrons can drift into it. Charges are Bader's, from critic2, and count the hole's own. They're only a rough guide to a shift, since a hole makes its atom's basin swell, and the border between two atoms of one element moves easily. So a species' gain of Bader electrons overstates what the hole draws from the slab, most of all where its atom is bonded to the surface. A bond here is a distance within about 0.4 Å of the sum of two covalent radii.", "scale": "The calculation gives only differences, so each functional is made to match one measured line of each element, which no shift depends on: O 1s at 539.9 eV in H2O gas (as given by Ozaki et al., 2016); C 1s at 290.84 eV in CH4 gas (as given by Wang and Chong, 2025); Mg 2p3/2 at 49.5 eV from the Fermi level in magnesium (as given by the X-Ray Data Booklet), with HSE06 made to match r²SCAN on MgCp2 gas instead. ", "known_errors": "Our lab check was on OH, water and small molecules on oxides, half of them on TiO₂. r²SCAN missed 14 measured shifts between two lines of one element in one sample by 0.30 eV on average, or 11% of their mean size (HSE06 by 0.31 eV and PBEsol by 0.29 eV), and by 1.1 at most, and had the right sign in 14 of the 14 of 0.2 eV or more. It missed 4 distances between lines of unlike elements by 0.34 eV on average, or 0.16% (HSE06 by 0.26 eV and PBEsol by 0.53 eV), and by 0.5 at most. That met our own marks. The scale of Mg is set in a metallic crystal, and carries over to other materials less well. On such scales r²SCAN's binding energies of gases were off from measurements by -0.1 to +0.1 eV for Sn, -1.2 to -0.3 eV for Ti, -1.1 to -0.3 eV for Cr, +0.3 to +0.4 eV for Fe and +0.2 to +0.9 eV for Co (at most 0.3%), and no other element was tested. A distance between such a line and another element's has that error too, and shifts between like compounds should be surer. On the molecules by which we chose the PAW files, r²SCAN's shifts differed on average from those of all-electron PySCF, whose whole core relaxes, by 0.03 eV for O (2%; 8 molecules; 0.05 eV in the final-state part alone), 0.05 eV for C (1%; 10 molecules; 0.03 eV in the final-state part alone) and 0.29 eV for Mg (12%; 4 molecules; 0.07 eV in the final-state part alone). In tests on a few insulators and semiconductors, a line moved by 0.03 eV on average and 0.16 at most with the holes twice as far apart, at the same coverage (21 holes, in PBEsol); by 0.03 eV on average and 0.10 at most with a thicker slab (9 holes, in PBEsol); by 0.01 eV on average and 0.08 at most with a finer k-mesh (15 holes, in PBEsol); by 0.03 eV on average and 0.13 at most with a cutoff of 600 eV and exact projectors (9 holes, in r²SCAN). Between our thin slabs of one compound, the distance of the substrate's own lines from each other varies by up to about 0.4 eV (0.7 in SrTiO₃). No shift of a surface species from a free molecule was checked against measurements, and such a one also has the error of the face's vacuum level. The lines are for this coverage, and include the field of the species in the other cells. In three PBEsol tests outside metals, a quarter of the coverage moved a line by 0.14 to 0.37 eV, or 14 to 27% of the species' change to the vacuum level. A line also depends on its structure: bonds 0.02 Å shorter moved one molecule's Hf 4f by 0.22 eV.", "substrate": {"about": "Its own lines are of a hole on one atom near the clean slab's middle, which is only 2 Å under its outermost atoms, moved by their initial-state shifts to the mean of that element's atoms there.", "binding_energy_eV": {"Mg 2p3/2": {"r²SCAN": 53.14, "HSE06": 53.14, "PBEsol": 53.01}, "O 1s": {"r²SCAN": 533.87, "HSE06": 533.69, "PBEsol": 534.04}}, "electronic_permittivity_in_the_slab's_middle_in_r²SCAN": 3.2, "change_of_the_vacuum_level_from_the_clean_face's_in_r²SCAN_eV": -0.07}, "lines": [{"line": "O 1s", "atom": "O1", "which_is": "O in MeOH, bonded to H and C, and to Mg of the surface", "atoms_like_it_with_itself": 1, "bond_lengths_ang": {"H": [1.0], "C": [1.42], "surface Mg": [2.18]}, "hydrogen_bonds": ["donated to O, 1.72 Å from the H"], "height_over_the_clean_face's_outermost_heavy_atom_ang": 2.1, "binding_energy_eV": {"r²SCAN": 537.47, "HSE06": 537.44, "PBEsol": 537.5}, "shifts": [{"from": "the substrate's own line", "eV": {"r²SCAN": 3.6, "HSE06": 3.75, "PBEsol": 3.46}, "initial-state_part_in_r²SCAN_eV": 2.52, "final-state_part_in_r²SCAN_eV": 1.08}, {"from": "free MeOH's O bonded to H and C", "eV": {"r²SCAN": -1.63, "HSE06": -1.66, "PBEsol": -1.68}, "initial-state_part_in_r²SCAN_eV": 0.04, "final-state_part_in_r²SCAN_eV": -1.67}], "in_r²SCAN": {"bader_charge_without_and_with_the_hole_e": [-1.26, -0.74], "species'_gain_of_bader_electrons_with_the_hole": 0.16, "correction_for_the_hole's_images_already_included_eV": 2.19}}, {"line": "C 1s", "atom": "C2", "which_is": "C in MeOH, bonded to 3 H and O", "atoms_like_it_with_itself": 1, "bond_lengths_ang": {"H": [1.09, 1.09, 1.1], "O": [1.42]}, "height_over_the_clean_face's_outermost_heavy_atom_ang": 3.1, "binding_energy_eV": {"r²SCAN": 291.37, "HSE06": 291.41, "PBEsol": 291.29}, "shifts": [{"from": "free MeOH's C bonded to 3 H and O", "eV": {"r²SCAN": -1.13, "HSE06": -1.11, "PBEsol": -1.19}, "initial-state_part_in_r²SCAN_eV": 0.06, "final-state_part_in_r²SCAN_eV": -1.19}], "in_r²SCAN": {"bader_charge_without_and_with_the_hole_e": [0.47, -0.56], "species'_gain_of_bader_electrons_with_the_hole": 0.12, "correction_for_the_hole's_images_already_included_eV": 2.31}}, {"line": "Mg 2p3/2", "atom": "Mg3", "which_is": "surface Mg bonded to 5 O, and to O of the species", "atoms_like_it_with_itself": 1, "bond_lengths_ang": {"O": [2.06, 2.11, 2.12, 2.17, 2.2], "species O": [2.18]}, "height_over_the_clean_face's_outermost_heavy_atom_ang": 0.1, "binding_energy_eV": {"r²SCAN": 53.73, "HSE06": 53.78, "PBEsol": 53.59}, "shifts": [{"from": "the substrate's own line", "eV": {"r²SCAN": 0.58, "HSE06": 0.64, "PBEsol": 0.58}, "initial-state_part_in_r²SCAN_eV": 0.34, "final-state_part_in_r²SCAN_eV": 0.24}], "in_r²SCAN": {"bader_charge_without_and_with_the_hole_e": [1.68, 2.29], "correction_for_the_hole's_images_already_included_eV": 1.91}}], "agreement_of_the_functionals": {"shifts_whose_sign_they_agree_on": 4, "shifts_whose_sign_they_disagree_on": 0, "their_mean_span": "0.12 eV, or 7% of the shifts' mean size"}, "clean_face's_top_atoms'_binding_energies_in_r²SCAN_eV": ["O bonded to 5 Mg, 0.0 Å deep: 533.71", "Mg bonded to 5 O, 0.0 Å deep: 53.87"], "structure": {"about": "In Å, with z along the outward normal. The atoms with lines are numbered, and the rest of the species and the slab's nearest atoms follow.", "cell_ang": [[11.866, 0.0, 0.0], [0.0, 11.866, 0.0], [0.0, 0.0, 19.0]], "atoms": ["O1 0.00 0.00 0.00", "C2 -0.82 0.68 0.94", "Mg3 -0.51 -0.44 -2.08", "H -0.22 1.19 1.69", "H -1.49 1.40 0.44", "H -1.44 -0.07 1.44", "H 0.55 0.65 -0.52", "O 1.04 1.13 -2.09", "O -1.97 -1.89 -2.15", "O 1.02 -1.88 -2.17", "O -1.97 1.11 -2.15", "O -0.47 -0.38 -4.24", "Mg -0.49 2.60 -2.21", "Mg 2.51 -0.41 -2.19", "Mg -0.47 -3.36 -2.18", "Mg -3.45 -0.39 -2.19", "Mg -1.95 -1.87 -4.26", "Mg 1.00 -1.87 -4.26", "Mg -1.95 1.09 -4.26", "Mg 1.00 1.09 -4.26", "Mg 2.51 2.59 -2.19", "Mg -3.44 2.58 -2.19"]}, "run_times": ["the ground state of a slab in VASP, in PBEsol and then r²SCAN and then HSE06, with its answer to a field (102 atoms): 748 s on 16 vCPUs (AMD EPYC).", "a core hole of a slab in VASP, in PBEsol and then r²SCAN and then HSE06, 3 runs (102 atoms): 287 to 391 s each on 16 vCPUs (AMD EPYC)."]}